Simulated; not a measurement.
{"material": "amorphous Al₀.₆Sn₀.₄O₁.₀₃N₀.₄₄ on GaN", "family": "amorphous insulators on GaN and silicon carbide", "design": {"channel": "GaN", "host": "Al", "guest": "Sn", "share": 0.4, "nitrogen": 0.3}, "what": "one periodic stack of amorphous Al₀.₆Sn₀.₄O₁.₀₃N₀.₄₄ and GaN(0001), with two interfaces", "formula": "Al32Ga120Sn21H18N146O60", "method": "Quenched from the melt with the learned potential PET-MAD, and partly relaxed in r²SCAN with the channel's inner planes held. The barriers use this stack's line-up, HSE06 edges for the channel, and dielectric-dependent PBE0 edges for the vibrating glass. The channel is two mirrored halves, whose backs are capped with hydrogen and face each other across a gap.", "check_against_measurements": {"summary": "Barriers for holes were compared with 18 photoemission values from three groups, mostly of simple oxides on GaN. A change of insulator within one group's values was 0.63 eV off, against 1.03 eV for predicting no change, but among the metal oxides alone it was hardly better than predicting no change. Barriers for electrons failed the same check (1.6 eV off, no better than no change), and oxynitrides, the interface's own dipole and the other properties are unchecked.", "properties": {"barrier for holes": {"bar": "missed, with an error in a change of 0.63 eV, where 0.5 was allowed and predicting no change gives 1.03", "least_change_taken_as_resolved": "0.65 eV"}}, "failed": {"barrier for electrons": "an error in a change of 1.63 eV, against a bar of 0.50 and 1.60 for predicting no change"}}, "caveats": ["By our own rule, a cell is partly crystallised if its cations' strongest Bragg peak is over half a perfect crystal's. Glassy ones have 0.15 to 0.4 of it, and some lie between.", "The hybrid's gaps of these glasses can miss those of real films by about 2 eV either way. Silica's is 9.9 eV against a measured 8.9 (Afanas'ev and Stesmans, 2000), and MgO's barriers on GaN are 2.3 eV for holes and 0.1 for electrons, against a measured 1.2 and 2.8 (Supardan and colleagues, 2019)."], "caution": "Some of these results are doubtful; see the notes after them.", "against_photoemission": "This very pair wasn't compared. In the check's Al₂O₃ on GaN, the insulator's conduction edge over the channel's valence edge is 0.13 eV above the median of 3 series of measurements (whose values span 0.8 eV), and the barrier for holes is within 0.1 eV of the median of 2 series of measurements (whose values span 0.8 eV). In the check's Al₀.₆₄Ti₀.₃₆O₁.₆₈ on GaN, the insulator's conduction edge over the channel's valence edge is 1.55 eV above one group's measured value, and the barrier for holes is 0.66 eV above one group's measured value. Nitrogen moves the valence edge, and this design may miss by another amount.", "quench_ps": 13.8, "partly_crystallised": false, "strongest_bragg_peak_of_the_cations": 0.216, "barriers_ev": {"electrons": 0.052, "holes": -0.074}, "r2scan_gap_at_one_k_point_ev": 0.789, "largest_force_left_ev_angstrom": 0.085, "structure_from_learned_potential": {"lattice_angstrom": [[9.567, 5.524, 0.0], [-9.567, 5.524, 0.0], [0.0, 0.0, 47.618]], "sites_fractional": [["Ga", 0.0052, 0.5024, 0.5869], ["Ga", 0.1756, 0.8343, 0.5886], ["Ga", 0.0028, 0.9983, 0.5877], ["Ga", 0.1729, 0.3391, 0.5899], ["Ga", 0.3373, 0.6724, 0.589], ["Ga", 0.3371, 0.1705, 0.591], ["Ga", 0.5044, 0.5058, 0.5898], ["Ga", 0.6697, 0.832, 0.5891], ["Ga", 0.5134, 0.0056, 0.5939], ["Ga", 0.6709, 0.3341, 0.5902], ["Ga", 0.8401, 0.6687, 0.5883], ["Ga", 0.8383, 0.167, 0.5884], ["N", 0.1703, 0.6684, 0.5744], ["N", 0.3429, 0.0055, 0.5781], ["N", 0.1698, 0.1686, 0.5767], ["N", 0.338, 0.5039, 0.5755], ["N", 0.5055, 0.8378, 0.5755], ["N", 0.5027, 0.3361, 0.5769], ["N", 0.6729, 0.6667, 0.5755], ["N", 0.8368, 0.9997, 0.5754], ["N", 0.6729, 0.1695, 0.576], ["N", 0.8366, 0.501, 0.5755], ["N", 0.0076, 0.8344, 0.5751], ["N", 0.005, 0.3345, 0.5754], ["Ga", 0.1676, 0.6671, 0.5341], ["Ga", 0.336, 0.0014, 0.536], ["Ga", 0.1677, 0.1674, 0.5351], ["Ga", 0.3341, 0.5008, 0.5349], ["Ga", 0.5007, 0.8347, 0.5352], ["Ga", 0.5004, 0.3339, 0.5355], ["Ga", 0.667, 0.6665, 0.5347], ["Ga", 0.8331, 0.9996, 0.5345], ["Ga", 0.6666, 0.1663, 0.5353], ["Ga", 0.833, 0.4996, 0.5346], ["Ga", 0.001, 0.8331, 0.5344], ["Ga", 0.0007, 0.3331, 0.5345], ["N", 0.0, 0.5, 0.5212], ["N", 0.1667, 0.8333, 0.5212], ["N", 0.0, 0.0, 0.5212], ["N", 0.1667, 0.3333, 0.5212], ["N", 0.3333, 0.6667, 0.5212], ["N", 0.3333, 0.1667, 0.5212], ["N", 0.5, 0.5, 0.5212], ["N", 0.6667, 0.8333, 0.5212], ["N", 0.5, 0.0, 0.5212], ["N", 0.6667, 0.3333, 0.5212], ["N", 0.8333, 0.6667, 0.5212], ["N", 0.8333, 0.1667, 0.5212], ["Ga", 0.0, 0.5, 0.4801], ["Ga", 0.1667, 0.8333, 0.4801], ["Ga", 0.0, 0.0, 0.4801], ["Ga", 0.1667, 0.3333, 0.4801], ["Ga", 0.3333, 0.6667, 0.4801], ["Ga", 0.3333, 0.1667, 0.4801], ["Ga", 0.5, 0.5, 0.4801], ["Ga", 0.6667, 0.8333, 0.4801], ["Ga", 0.5, 0.0, 0.4801], ["Ga", 0.6667, 0.3333, 0.4801], ["Ga", 0.8333, 0.6667, 0.4801], ["Ga", 0.8333, 0.1667, 0.4801], ["N", 0.1667, 0.6667, 0.4667], ["N", 0.3333, 1.0, 0.4667], ["N", 0.1667, 0.1667, 0.4667], ["N", 0.3333, 0.5, 0.4667], ["N", 0.5, 0.8333, 0.4667], ["N", 0.5, 0.3333, 0.4667], ["N", 0.6667, 0.6667, 0.4667], ["N", 0.8333, 1.0, 0.4667], ["N", 0.6667, 0.1667, 0.4667], ["N", 0.8333, 0.5, 0.4667], ["N", 0.0, 0.8333, 0.4667], ["N", 1.0, 0.3333, 0.4667], ["Ga", 0.1667, 0.6667, 0.4256], ["Ga", 0.3333, 1.0, 0.4256], ["Ga", 0.1667, 0.1667, 0.4256], ["Ga", 0.3333, 0.5, 0.4256], ["Ga", 0.5, 0.8333, 0.4256], ["Ga", 0.5, 0.3333, 0.4256], ["Ga", 0.6667, 0.6667, 0.4256], ["Ga", 0.8333, 1.0, 0.4256], ["Ga", 0.6667, 0.1667, 0.4256], ["Ga", 0.8333, 0.5, 0.4256], ["Ga", 0.0, 0.8333, 0.4256], ["Ga", 1.0, 0.3333, 0.4256], ["N", 0.0, 0.5, 0.4122], ["N", 0.1667, 0.8333, 0.4122], ["N", 0.0, 0.0, 0.4122], ["N", 0.1667, 0.3333, 0.4122], ["N", 0.3333, 0.6667, 0.4122], ["N", 0.3333, 0.1667, 0.4122], ["N", 0.5, 0.5, 0.4122], ["N", 0.6667, 0.8333, 0.4122], ["N", 0.5, 0.0, 0.4122], ["N", 0.6667, 0.3333, 0.4122], ["N", 0.8333, 0.6667, 0.4122], ["N", 0.8333, 0.1667, 0.4122], ["Ga", 0.0, 0.5, 0.3711], ["Ga", 0.1667, 0.8333, 0.3711], ["Ga", 0.0, 0.0, 0.3711], ["Ga", 0.1667, 0.3333, 0.3711], ["Ga", 0.3333, 0.6667, 0.3711], ["Ga", 0.3333, 0.1667, 0.3711], ["Ga", 0.5, 0.5, 0.3711], ["Ga", 0.6667, 0.8333, 0.3711], ["Ga", 0.5, 0.0, 0.3711], ["Ga", 0.6667, 0.3333, 0.3711], ["Ga", 0.8333, 0.6667, 0.3711], ["Ga", 0.8333, 0.1667, 0.3711], ["N", 0.1667, 0.6667, 0.3576], ["N", 0.3333, 1.0, 0.3576], ["N", 0.1667, 0.1667, 0.3576], ["N", 0.3333, 0.5, 0.3576], ["N", 0.5, 0.8333, 0.3576], ["N", 0.5, 0.3333, 0.3576], ["N", 0.6667, 0.6667, 0.3576], ["N", 0.8333, 1.0, 0.3576], ["N", 0.6667, 0.1667, 0.3576], ["N", 0.8333, 0.5, 0.3576], ["N", 0.0, 0.8333, 0.3576], ["N", 1.0, 0.3333, 0.3576], ["H", 0.3333, 1.0, 0.3362], ["H", 0.1667, 0.1667, 0.3362], ["H", 0.3333, 0.5, 0.3362], ["H", 0.5, 0.8333, 0.3362], ["H", 0.6667, 0.6667, 0.3362], ["H", 0.6667, 0.1667, 0.3362], ["H", 0.8333, 0.5, 0.3362], ["H", 0.0, 0.8333, 0.3362], ["H", 1.0, 0.3333, 0.3362], ["Ga", 0.9942, 0.4959, 0.001], ["Ga", 0.1605, 0.8245, 0.0007], ["Ga", 0.9974, 0.0014, 0.0068], ["Ga", 0.1631, 0.3322, 0.9994], ["Ga", 0.3279, 0.6632, 0.0027], ["Ga", 0.3264, 0.1578, 0.0014], ["Ga", 0.4928, 0.4908, 0.0001], ["Ga", 0.6569, 0.83, 0.0001], ["Ga", 0.4929, 0.9983, 0.0], ["Ga", 0.6654, 0.3349, 0.9987], ["Ga", 0.826, 0.6721, 0.9939], ["Ga", 0.8249, 0.1652, 0.9989], ["N", 0.159, 0.6614, 0.015], ["N", 0.3251, 0.9923, 0.0141], ["N", 0.1645, 0.1646, 0.0151], ["N", 0.3302, 0.4954, 0.0146], ["N", 0.4948, 0.8345, 0.0146], ["N", 0.4953, 0.3259, 0.0131], ["N", 0.6602, 0.6631, 0.0127], ["N", 0.8278, 0.9983, 0.013], ["N", 0.6589, 0.1665, 0.0136], ["N", 0.8293, 0.5061, 0.0119], ["N", 0.994, 0.8305, 0.0118], ["N", 0.994, 0.3282, 0.0132], ["Ga", 0.1658, 0.6657, 0.0553], ["Ga", 0.3329, 0.9989, 0.0548], ["Ga", 0.168, 0.1681, 0.0557], ["Ga", 0.3334, 0.4991, 0.0548], ["Ga", 0.4995, 0.8339, 0.0549], ["Ga", 0.5004, 0.3329, 0.0543], ["Ga", 0.6664, 0.6659, 0.0536], ["Ga", 0.8309, 0.0001, 0.0549], ["Ga", 0.6655, 0.1671, 0.0543], ["Ga", 0.8325, 0.5014, 0.0534], ["Ga", 0.9985, 0.8304, 0.0544], ["Ga", 0.9995, 0.3326, 0.0541], ["N", 0.0, 0.5, 0.068], ["N", 0.1667, 0.8333, 0.068], ["N", 0.0, 0.0, 0.068], ["N", 0.1667, 0.3333, 0.068], ["N", 0.3333, 0.6667, 0.068], ["N", 0.3333, 0.1667, 0.068], ["N", 0.5, 0.5, 0.068], ["N", 0.6667, 0.8333, 0.068], ["N", 0.5, 0.0, 0.068], ["N", 0.6667, 0.3333, 0.068], ["N", 0.8333, 0.6667, 0.068], ["N", 0.8333, 0.1667, 0.068], ["Ga", 0.0, 0.5, 0.1091], ["Ga", 0.1667, 0.8333, 0.1091], ["Ga", 0.0, 0.0, 0.1091], ["Ga", 0.1667, 0.3333, 0.1091], ["Ga", 0.3333, 0.6667, 0.1091], ["Ga", 0.3333, 0.1667, 0.1091], ["Ga", 0.5, 0.5, 0.1091], ["Ga", 0.6667, 0.8333, 0.1091], ["Ga", 0.5, 0.0, 0.1091], ["Ga", 0.6667, 0.3333, 0.1091], ["Ga", 0.8333, 0.6667, 0.1091], ["Ga", 0.8333, 0.1667, 0.1091], ["N", 0.1667, 0.6667, 0.1225], ["N", 0.3333, 1.0, 0.1225], ["N", 0.1667, 0.1667, 0.1225], ["N", 0.3333, 0.5, 0.1225], ["N", 0.5, 0.8333, 0.1225], ["N", 0.5, 0.3333, 0.1225], ["N", 0.6667, 0.6667, 0.1225], ["N", 0.8333, 1.0, 0.1225], ["N", 0.6667, 0.1667, 0.1225], ["N", 0.8333, 0.5, 0.1225], ["N", 0.0, 0.8333, 0.1225], ["N", 1.0, 0.3333, 0.1225], ["Ga", 0.1667, 0.6667, 0.1636], ["Ga", 0.3333, 1.0, 0.1636], ["Ga", 0.1667, 0.1667, 0.1636], ["Ga", 0.3333, 0.5, 0.1636], ["Ga", 0.5, 0.8333, 0.1636], ["Ga", 0.5, 0.3333, 0.1636], ["Ga", 0.6667, 0.6667, 0.1636], ["Ga", 0.8333, 1.0, 0.1636], ["Ga", 0.6667, 0.1667, 0.1636], ["Ga", 0.8333, 0.5, 0.1636], ["Ga", 0.0, 0.8333, 0.1636], ["Ga", 1.0, 0.3333, 0.1636], ["N", 0.0, 0.5, 0.1771], ["N", 0.1667, 0.8333, 0.1771], ["N", 0.0, 0.0, 0.1771], ["N", 0.1667, 0.3333, 0.1771], ["N", 0.3333, 0.6667, 0.1771], ["N", 0.3333, 0.1667, 0.1771], ["N", 0.5, 0.5, 0.1771], ["N", 0.6667, 0.8333, 0.1771], ["N", 0.5, 0.0, 0.1771], ["N", 0.6667, 0.3333, 0.1771], ["N", 0.8333, 0.6667, 0.1771], ["N", 0.8333, 0.1667, 0.1771], ["Ga", 0.0, 0.5, 0.2182], ["Ga", 0.1667, 0.8333, 0.2182], ["Ga", 0.0, 0.0, 0.2182], ["Ga", 0.1667, 0.3333, 0.2182], ["Ga", 0.3333, 0.6667, 0.2182], ["Ga", 0.3333, 0.1667, 0.2182], ["Ga", 0.5, 0.5, 0.2182], ["Ga", 0.6667, 0.8333, 0.2182], ["Ga", 0.5, 0.0, 0.2182], ["Ga", 0.6667, 0.3333, 0.2182], ["Ga", 0.8333, 0.6667, 0.2182], ["Ga", 0.8333, 0.1667, 0.2182], ["N", 0.1667, 0.6667, 0.2316], ["N", 0.3333, 1.0, 0.2316], ["N", 0.1667, 0.1667, 0.2316], ["N", 0.3333, 0.5, 0.2316], ["N", 0.5, 0.8333, 0.2316], ["N", 0.5, 0.3333, 0.2316], ["N", 0.6667, 0.6667, 0.2316], ["N", 0.8333, 1.0, 0.2316], ["N", 0.6667, 0.1667, 0.2316], ["N", 0.8333, 0.5, 0.2316], ["N", 0.0, 0.8333, 0.2316], ["N", 1.0, 0.3333, 0.2316], ["H", 0.3333, 1.0, 0.253], ["H", 0.1667, 0.1667, 0.253], ["H", 0.3333, 0.5, 0.253], ["H", 0.5, 0.8333, 0.253], ["H", 0.6667, 0.6667, 0.253], ["H", 0.6667, 0.1667, 0.253], ["H", 0.8333, 0.5, 0.253], ["H", 0.0, 0.8333, 0.253], ["H", 1.0, 0.3333, 0.253], ["O", 0.6922, 0.2512, 0.9017], ["N", 0.4448, 0.0474, 0.7389], ["O", 0.3935, 0.2287, 0.798], ["O", 0.4846, 0.6762, 0.6696], ["Al", 0.0426, 0.4504, 0.8942], ["N", 0.1896, 0.3603, 0.6301], ["Al", 0.1952, 0.6935, 0.6496], ["O", 0.0033, 0.4986, 0.9621], ["O", 0.5153, 0.9375, 0.9039], ["O", 0.0575, 0.8809, 0.677], ["N", 0.6598, 0.3431, 0.8412], ["O", 0.8693, 0.5837, 0.719], ["Al", 0.9468, 0.1157, 0.7496], ["Al", 0.7545, 0.817, 0.9348], ["N", 0.1836, 0.636, 0.9091], ["Sn", 0.4991, 0.2951, 0.7612], ["O", 0.5008, 0.5255, 0.6292], ["Al", 0.066, 0.5634, 0.8348], ["O", 0.4679, 0.7078, 0.8737], ["N", 0.3374, 0.6851, 0.6284], ["O", 0.6894, 0.3675, 0.959], ["N", 0.6307, 0.828, 0.9609], ["O", 0.8039, 0.001, 0.8107], ["Sn", 0.3656, 0.0254, 0.6993], ["Al", 0.3047, 0.2833, 0.9471], ["O", 0.3584, 0.3734, 0.6722], ["O", 0.905, 0.4903, 0.9123], ["Al", 0.1339, 0.3194, 0.8469], ["N", 0.6364, 0.4957, 0.7822], ["O", 0.3095, 0.4685, 0.7216], ["Al", 0.0113, 0.7637, 0.8004], ["Sn", 0.6355, 0.9961, 0.9391], ["O", 0.9124, 0.7658, 0.7707], ["O", 0.9889, 0.8887, 0.8232], ["Sn", 0.8375, 0.9875, 0.6492], ["Al", 0.6294, 0.8927, 0.8797], ["N", 0.5287, 0.1721, 0.6771], ["N", 0.6615, 0.2579, 0.7686], ["O", 0.858, 0.2734, 0.809], ["N", 0.8075, 0.6997, 0.9542], ["O", 0.9923, 0.9643, 0.6268], ["O", 0.5411, 0.3985, 0.7208], ["N", 0.379, 0.1232, 0.8658], ["O", 0.5146, 0.9282, 0.7809], ["N", 0.0514, 0.0473, 0.8878], ["Al", 0.0198, 0.8298, 0.6418], ["Sn", 0.3454, 0.657, 0.7047], ["O", 0.1283, 0.4568, 0.8208], ["N", 0.6745, 0.3313, 0.6297], ["Al", 0.5165, 0.5545, 0.7989], ["N", 0.6484, 0.0285, 0.8547], ["O", 0.2625, 0.1442, 0.6958], ["O", 0.0734, 0.209, 0.8149], ["O", 0.877, 0.1672, 0.6275], ["Al", 0.8059, 0.1332, 0.8348], ["Sn", 0.5438, 0.1036, 0.8757], ["Al", 0.3042, 0.977, 0.9463], ["O", 0.7746, 0.8187, 0.6772], ["O", 0.0106, 0.5039, 0.6264], ["O", 0.9486, 0.1955, 0.86], ["N", 0.9351, 0.7017, 0.8764], ["Al", 0.7023, 0.5522, 0.7099], ["Sn", 0.7234, 0.895, 0.713], ["O", 0.8468, 0.3222, 0.6688], ["O", 0.3314, 0.1964, 0.6307], ["Sn", 0.8383, 0.3285, 0.938], ["Al", 0.0763, 0.0308, 0.6937], ["Al", 0.158, 0.6441, 0.9476], ["Al", 0.979, 0.0303, 0.8076], ["Al", 0.2473, 0.1573, 0.8841], ["O", 0.0206, 0.0376, 0.7726], ["O", 0.188, 0.4546, 0.8743], ["O", 0.2499, 0.9484, 0.9113], ["Al", 0.6091, 0.0788, 0.7573], ["O", 0.2897, 0.811, 0.6821], ["N", 0.5572, 0.0052, 0.6322], ["N", 0.3041, 0.6456, 0.9641], ["O", 0.5972, 0.6785, 0.9159], ["N", 0.9503, 0.9999, 0.7214], ["Al", 0.5109, 0.8252, 0.6413], ["N", 0.7514, 0.0264, 0.7517], ["O", 0.2652, 0.2743, 0.8546], ["O", 0.0646, 0.2999, 0.7611], ["N", 0.7884, 0.1578, 0.9606], ["O", 0.4671, 0.9983, 0.9603], ["N", 0.4741, 0.4621, 0.9591], ["Al", 0.7287, 0.669, 0.7651], ["Al", 0.0138, 0.915, 0.7478], ["Al", 0.3607, 0.3364, 0.71], ["O", 0.3557, 0.4922, 0.7836], ["O", 0.3069, 0.1293, 0.9621], ["O", 0.2149, 0.6818, 0.7327], ["Al", 0.6666, 0.1509, 0.6578], ["O", 0.9746, 0.2896, 0.9126], ["O", 0.172, 0.295, 0.9633], ["Sn", 0.6621, 0.5119, 0.9369], ["N", 0.625, 0.4729, 0.8946], ["Sn", 0.5763, 0.6021, 0.8733], ["N", 0.6713, 0.82, 0.6287], ["O", 0.1745, 0.8104, 0.9614], ["Al", 0.9383, 0.1275, 0.8957], ["O", 0.1602, 0.8144, 0.6279], ["O", 0.5176, 0.8122, 0.7209], ["O", 0.2037, 0.5343, 0.6718], ["O", 0.9564, 0.4569, 0.8623], ["O", 0.1831, 0.8211, 0.7919], ["O", 0.0501, 0.1389, 0.6683], ["N", 0.1534, 0.8952, 0.7313], ["Sn", 0.4426, 0.2826, 0.8369], ["Sn", 0.7458, 0.3901, 0.8015], ["Sn", 0.9318, 0.8743, 0.8659], ["N", 0.6767, 0.5281, 0.6711], ["Al", 0.2885, 0.6382, 0.8768], ["O", 0.6377, 0.7354, 0.7868], ["Al", 0.0285, 0.3218, 0.797], ["O", 0.9479, 0.5871, 0.8122], ["O", 0.8661, 0.6773, 0.6282], ["O", 0.7018, 0.6949, 0.7297], ["Al", 0.3447, 0.5313, 0.6464], ["Sn", 0.063, 0.7178, 0.7078], ["O", 0.0262, 0.6326, 0.6694], ["N", 0.7757, 0.9671, 0.9106], ["Sn", 0.4578, 0.6354, 0.9472], ["O", 0.7232, 0.8014, 0.8628], ["Al", 0.6446, 0.6704, 0.654], ["Al", 0.2182, 0.2342, 0.6509], ["Sn", 0.1288, 0.7704, 0.8909], ["Sn", 0.5181, 0.328, 0.6547], ["Sn", 0.0197, 0.3508, 0.6496], ["Al", 0.2587, 0.3918, 0.7561], ["O", 0.5081, 0.5102, 0.8356], ["O", 0.7276, 0.0352, 0.6781], ["O", 0.3087, 0.2685, 0.9123], ["O", 0.2048, 0.7066, 0.8545], ["Al", 0.6636, 0.9076, 0.7845], ["Sn", 0.8351, 0.4985, 0.6511], ["Sn", 0.2993, 0.8664, 0.7585], ["Sn", 0.7789, 0.447, 0.8767], ["O", 0.3083, 0.2675, 0.7459]]}, "structure_after_r2scan": {"lattice_angstrom": [[9.567, 5.524, 0.0], [-9.567, 5.524, 0.0], [0.0, 0.0, 47.618]], "sites_fractional": [["Ga", 0.0052, 0.5027, 0.5869], ["Ga", 0.1755, 0.8349, 0.5886], ["Ga", 0.0023, 0.9979, 0.5879], ["Ga", 0.1725, 0.3393, 0.5896], ["Ga", 0.3367, 0.6721, 0.5887], ["Ga", 0.3366, 0.1706, 0.5909], ["Ga", 0.5041, 0.5058, 0.5896], ["Ga", 0.6692, 0.8313, 0.5888], ["Ga", 0.5141, 0.0061, 0.594], ["Ga", 0.67, 0.334, 0.5901], ["Ga", 0.8404, 0.6692, 0.5883], ["Ga", 0.8383, 0.1673, 0.5881], ["N", 0.1699, 0.6687, 0.5744], ["N", 0.3427, 0.0059, 0.5781], ["N", 0.1692, 0.1685, 0.5768], ["N", 0.3382, 0.504, 0.5754], ["N", 0.5053, 0.8378, 0.5755], ["N", 0.5021, 0.3363, 0.5768], ["N", 0.6729, 0.6664, 0.5754], ["N", 0.8367, 0.9996, 0.5754], ["N", 0.6732, 0.1702, 0.576], ["N", 0.8367, 0.5012, 0.5756], ["N", 0.0075, 0.8347, 0.5751], ["N", 0.0049, 0.3351, 0.5753], ["Ga", 0.1676, 0.6673, 0.5341], ["Ga", 0.336, 0.0015, 0.536], ["Ga", 0.1676, 0.1673, 0.5352], ["Ga", 0.3342, 0.5009, 0.5348], ["Ga", 0.5007, 0.8348, 0.5352], ["Ga", 0.5002, 0.3339, 0.5354], ["Ga", 0.6671, 0.6665, 0.5347], ["Ga", 0.8332, 0.9996, 0.5346], ["Ga", 0.6665, 0.1663, 0.5353], ["Ga", 0.8331, 0.4997, 0.5347], ["Ga", 0.0011, 0.8332, 0.5344], ["Ga", 0.0007, 0.3333, 0.5345], ["N", 0.0, 0.5, 0.5212], ["N", 0.1667, 0.8333, 0.5212], ["N", 0.0, 0.0, 0.5212], ["N", 0.1667, 0.3333, 0.5212], ["N", 0.3333, 0.6667, 0.5212], ["N", 0.3333, 0.1667, 0.5212], ["N", 0.5, 0.5, 0.5212], ["N", 0.6667, 0.8333, 0.5212], ["N", 0.5, 0.0, 0.5212], ["N", 0.6667, 0.3333, 0.5212], ["N", 0.8333, 0.6667, 0.5212], ["N", 0.8333, 0.1667, 0.5212], ["Ga", 0.0, 0.5, 0.4801], ["Ga", 0.1667, 0.8333, 0.4801], ["Ga", 0.0, 0.0, 0.4801], ["Ga", 0.1667, 0.3333, 0.4801], ["Ga", 0.3333, 0.6667, 0.4801], ["Ga", 0.3333, 0.1667, 0.4801], ["Ga", 0.5, 0.5, 0.4801], ["Ga", 0.6667, 0.8333, 0.4801], ["Ga", 0.5, 0.0, 0.4801], ["Ga", 0.6667, 0.3333, 0.4801], ["Ga", 0.8333, 0.6667, 0.4801], ["Ga", 0.8333, 0.1667, 0.4801], ["N", 0.1667, 0.6667, 0.4667], ["N", 0.3333, 1.0, 0.4667], ["N", 0.1667, 0.1667, 0.4667], ["N", 0.3333, 0.5, 0.4667], ["N", 0.5, 0.8333, 0.4667], ["N", 0.5, 0.3333, 0.4667], ["N", 0.6667, 0.6667, 0.4667], ["N", 0.8333, 1.0, 0.4667], ["N", 0.6667, 0.1667, 0.4667], ["N", 0.8333, 0.5, 0.4667], ["N", 0.0, 0.8333, 0.4667], ["N", 1.0, 0.3333, 0.4667], ["Ga", 0.1667, 0.6667, 0.4256], ["Ga", 0.3333, 1.0, 0.4256], ["Ga", 0.1667, 0.1667, 0.4256], ["Ga", 0.3333, 0.5, 0.4256], ["Ga", 0.5, 0.8333, 0.4256], ["Ga", 0.5, 0.3333, 0.4256], ["Ga", 0.6667, 0.6667, 0.4256], ["Ga", 0.8333, 1.0, 0.4256], ["Ga", 0.6667, 0.1667, 0.4256], ["Ga", 0.8333, 0.5, 0.4256], ["Ga", 0.0, 0.8333, 0.4256], ["Ga", 1.0, 0.3333, 0.4256], ["N", 0.0, 0.5, 0.4122], ["N", 0.1667, 0.8333, 0.4122], ["N", 0.0, 0.0, 0.4122], ["N", 0.1667, 0.3333, 0.4122], ["N", 0.3333, 0.6667, 0.4122], ["N", 0.3333, 0.1667, 0.4122], ["N", 0.5, 0.5, 0.4122], ["N", 0.6667, 0.8333, 0.4122], ["N", 0.5, 0.0, 0.4122], ["N", 0.6667, 0.3333, 0.4122], ["N", 0.8333, 0.6667, 0.4122], ["N", 0.8333, 0.1667, 0.4122], ["Ga", 0.0, 0.5, 0.3711], ["Ga", 0.1667, 0.8333, 0.3711], ["Ga", 0.0, 0.0, 0.3711], ["Ga", 0.1667, 0.3333, 0.3711], ["Ga", 0.3333, 0.6667, 0.3711], ["Ga", 0.3333, 0.1667, 0.3711], ["Ga", 0.5, 0.5, 0.3711], ["Ga", 0.6667, 0.8333, 0.3711], ["Ga", 0.5, 0.0, 0.3711], ["Ga", 0.6667, 0.3333, 0.3711], ["Ga", 0.8333, 0.6667, 0.3711], ["Ga", 0.8333, 0.1667, 0.3711], ["N", 0.1667, 0.6667, 0.3576], ["N", 0.3333, 1.0, 0.3576], ["N", 0.1667, 0.1667, 0.3576], ["N", 0.3333, 0.5, 0.3576], ["N", 0.5, 0.8333, 0.3576], ["N", 0.5, 0.3333, 0.3576], ["N", 0.6667, 0.6667, 0.3576], ["N", 0.8333, 1.0, 0.3576], ["N", 0.6667, 0.1667, 0.3576], ["N", 0.8333, 0.5, 0.3576], ["N", 0.0, 0.8333, 0.3576], ["N", 1.0, 0.3333, 0.3576], ["H", 0.3333, 1.0, 0.3362], ["H", 0.1667, 0.1667, 0.3362], ["H", 0.3333, 0.5, 0.3362], ["H", 0.5, 0.8333, 0.3362], ["H", 0.6667, 0.6667, 0.3362], ["H", 0.6667, 0.1667, 0.3362], ["H", 0.8333, 0.5, 0.3362], ["H", 0.0, 0.8333, 0.3362], ["H", 1.0, 0.3333, 0.3362], ["Ga", 0.9955, 0.4976, 0.0007], ["Ga", 0.1616, 0.8258, 0.0005], ["Ga", 0.9985, 0.0022, 0.0065], ["Ga", 0.1638, 0.3323, 0.999], ["Ga", 0.3278, 0.6635, 0.0024], ["Ga", 0.3275, 0.1588, 0.0012], ["Ga", 0.4936, 0.4918, 0.9999], ["Ga", 0.6581, 0.8318, 1.0], ["Ga", 0.4937, 0.999, 0.9997], ["Ga", 0.6663, 0.3357, 0.9983], ["Ga", 0.8263, 0.673, 0.9938], ["Ga", 0.8264, 0.1672, 0.9985], ["N", 0.1599, 0.6627, 0.0149], ["N", 0.3262, 0.9933, 0.0139], ["N", 0.1657, 0.1655, 0.0149], ["N", 0.3306, 0.4958, 0.0144], ["N", 0.4954, 0.8353, 0.0144], ["N", 0.4967, 0.3271, 0.0129], ["N", 0.6609, 0.6645, 0.0125], ["N", 0.829, 0.9999, 0.0129], ["N", 0.6598, 0.1672, 0.0133], ["N", 0.8301, 0.5064, 0.0117], ["N", 0.9949, 0.831, 0.0117], ["N", 0.9955, 0.3298, 0.013], ["Ga", 0.1658, 0.6658, 0.0552], ["Ga", 0.3331, 0.999, 0.0547], ["Ga", 0.1682, 0.1684, 0.0556], ["Ga", 0.3334, 0.4992, 0.0547], ["Ga", 0.4995, 0.8341, 0.0548], ["Ga", 0.5006, 0.333, 0.0542], ["Ga", 0.6663, 0.666, 0.0536], ["Ga", 0.8309, 0.0004, 0.0549], ["Ga", 0.6654, 0.1672, 0.0541], ["Ga", 0.8325, 0.5014, 0.0533], ["Ga", 0.9986, 0.8304, 0.0543], ["Ga", 0.9997, 0.3329, 0.054], ["N", 0.0, 0.5, 0.068], ["N", 0.1667, 0.8333, 0.068], ["N", 0.0, 0.0, 0.068], ["N", 0.1667, 0.3333, 0.068], ["N", 0.3333, 0.6667, 0.068], ["N", 0.3333, 0.1667, 0.068], ["N", 0.5, 0.5, 0.068], ["N", 0.6667, 0.8333, 0.068], ["N", 0.5, 0.0, 0.068], ["N", 0.6667, 0.3333, 0.068], ["N", 0.8333, 0.6667, 0.068], ["N", 0.8333, 0.1667, 0.068], ["Ga", 0.0, 0.5, 0.1091], ["Ga", 0.1667, 0.8333, 0.1091], ["Ga", 0.0, 0.0, 0.1091], ["Ga", 0.1667, 0.3333, 0.1091], ["Ga", 0.3333, 0.6667, 0.1091], ["Ga", 0.3333, 0.1667, 0.1091], ["Ga", 0.5, 0.5, 0.1091], ["Ga", 0.6667, 0.8333, 0.1091], ["Ga", 0.5, 0.0, 0.1091], ["Ga", 0.6667, 0.3333, 0.1091], ["Ga", 0.8333, 0.6667, 0.1091], ["Ga", 0.8333, 0.1667, 0.1091], ["N", 0.1667, 0.6667, 0.1225], ["N", 0.3333, 1.0, 0.1225], ["N", 0.1667, 0.1667, 0.1225], ["N", 0.3333, 0.5, 0.1225], ["N", 0.5, 0.8333, 0.1225], ["N", 0.5, 0.3333, 0.1225], ["N", 0.6667, 0.6667, 0.1225], ["N", 0.8333, 1.0, 0.1225], ["N", 0.6667, 0.1667, 0.1225], ["N", 0.8333, 0.5, 0.1225], ["N", 0.0, 0.8333, 0.1225], ["N", 1.0, 0.3333, 0.1225], ["Ga", 0.1667, 0.6667, 0.1636], ["Ga", 0.3333, 1.0, 0.1636], ["Ga", 0.1667, 0.1667, 0.1636], ["Ga", 0.3333, 0.5, 0.1636], ["Ga", 0.5, 0.8333, 0.1636], ["Ga", 0.5, 0.3333, 0.1636], ["Ga", 0.6667, 0.6667, 0.1636], ["Ga", 0.8333, 1.0, 0.1636], ["Ga", 0.6667, 0.1667, 0.1636], ["Ga", 0.8333, 0.5, 0.1636], ["Ga", 0.0, 0.8333, 0.1636], ["Ga", 1.0, 0.3333, 0.1636], ["N", 0.0, 0.5, 0.1771], ["N", 0.1667, 0.8333, 0.1771], ["N", 0.0, 0.0, 0.1771], ["N", 0.1667, 0.3333, 0.1771], ["N", 0.3333, 0.6667, 0.1771], ["N", 0.3333, 0.1667, 0.1771], ["N", 0.5, 0.5, 0.1771], ["N", 0.6667, 0.8333, 0.1771], ["N", 0.5, 0.0, 0.1771], ["N", 0.6667, 0.3333, 0.1771], ["N", 0.8333, 0.6667, 0.1771], ["N", 0.8333, 0.1667, 0.1771], ["Ga", 0.0, 0.5, 0.2182], ["Ga", 0.1667, 0.8333, 0.2182], ["Ga", 0.0, 0.0, 0.2182], ["Ga", 0.1667, 0.3333, 0.2182], ["Ga", 0.3333, 0.6667, 0.2182], ["Ga", 0.3333, 0.1667, 0.2182], ["Ga", 0.5, 0.5, 0.2182], ["Ga", 0.6667, 0.8333, 0.2182], ["Ga", 0.5, 0.0, 0.2182], ["Ga", 0.6667, 0.3333, 0.2182], ["Ga", 0.8333, 0.6667, 0.2182], ["Ga", 0.8333, 0.1667, 0.2182], ["N", 0.1667, 0.6667, 0.2316], ["N", 0.3333, 1.0, 0.2316], ["N", 0.1667, 0.1667, 0.2316], ["N", 0.3333, 0.5, 0.2316], ["N", 0.5, 0.8333, 0.2316], ["N", 0.5, 0.3333, 0.2316], ["N", 0.6667, 0.6667, 0.2316], ["N", 0.8333, 1.0, 0.2316], ["N", 0.6667, 0.1667, 0.2316], ["N", 0.8333, 0.5, 0.2316], ["N", 0.0, 0.8333, 0.2316], ["N", 1.0, 0.3333, 0.2316], ["H", 0.3333, 1.0, 0.253], ["H", 0.1667, 0.1667, 0.253], ["H", 0.3333, 0.5, 0.253], ["H", 0.5, 0.8333, 0.253], ["H", 0.6667, 0.6667, 0.253], ["H", 0.6667, 0.1667, 0.253], ["H", 0.8333, 0.5, 0.253], ["H", 0.0, 0.8333, 0.253], ["H", 1.0, 0.3333, 0.253], ["O", 0.6996, 0.2613, 0.9019], ["N", 0.4539, 0.0602, 0.7404], ["O", 0.4054, 0.2361, 0.798], ["O", 0.4834, 0.6768, 0.6695], ["Al", 0.0517, 0.4563, 0.8937], ["N", 0.1903, 0.363, 0.6297], ["Al", 0.19, 0.6875, 0.6488], ["O", 0.0068, 0.5026, 0.9618], ["O", 0.5254, 0.9489, 0.903], ["O", 0.0637, 0.8884, 0.6771], ["N", 0.6706, 0.3534, 0.8412], ["O", 0.8798, 0.5965, 0.7187], ["Al", 0.9545, 0.1228, 0.7494], ["Al", 0.7561, 0.8201, 0.9345], ["N", 0.192, 0.6424, 0.9086], ["Sn", 0.5099, 0.3049, 0.761], ["O", 0.5008, 0.5262, 0.629], ["Al", 0.0757, 0.5718, 0.8343], ["O", 0.4777, 0.7194, 0.8725], ["N", 0.3361, 0.6842, 0.6281], ["O", 0.6923, 0.3702, 0.9586], ["N", 0.6338, 0.8331, 0.9606], ["O", 0.8168, 0.0112, 0.8103], ["Sn", 0.3655, 0.0374, 0.7015], ["Al", 0.3075, 0.2857, 0.9469], ["O", 0.3601, 0.3785, 0.672], ["O", 0.9153, 0.4985, 0.9118], ["Al", 0.1452, 0.3276, 0.8467], ["N", 0.6472, 0.5057, 0.7821], ["O", 0.315, 0.4764, 0.7214], ["Al", 0.022, 0.7725, 0.8001], ["Sn", 0.6414, 0.0023, 0.9386], ["O", 0.9246, 0.7751, 0.7702], ["O", 0.9996, 0.8973, 0.8229], ["Sn", 0.8341, 0.9875, 0.6484], ["Al", 0.6394, 0.9028, 0.8791], ["N", 0.5264, 0.1753, 0.678], ["N", 0.6747, 0.2706, 0.7683], ["O", 0.8695, 0.2832, 0.8089], ["N", 0.8065, 0.7018, 0.9541], ["O", 0.9901, 0.9623, 0.627], ["O", 0.5481, 0.4063, 0.7206], ["N", 0.3892, 0.1301, 0.8651], ["O", 0.5239, 0.9359, 0.7807], ["N", 0.062, 0.0553, 0.8874], ["Al", 0.0198, 0.8286, 0.6424], ["Sn", 0.3481, 0.6639, 0.7042], ["O", 0.1395, 0.4667, 0.8204], ["N", 0.6729, 0.3328, 0.6296], ["Al", 0.5275, 0.5652, 0.7985], ["N", 0.66, 0.0388, 0.8539], ["O", 0.2628, 0.154, 0.6967], ["O", 0.0854, 0.2188, 0.8145], ["O", 0.8819, 0.1686, 0.6268], ["Al", 0.8186, 0.143, 0.8344], ["Sn", 0.5575, 0.1164, 0.8748], ["Al", 0.3074, 0.9802, 0.9462], ["O", 0.7759, 0.8222, 0.677], ["O", 0.0132, 0.5049, 0.6266], ["O", 0.9601, 0.2041, 0.8598], ["N", 0.9449, 0.7087, 0.8753], ["Al", 0.7102, 0.56, 0.7097], ["Sn", 0.7284, 0.901, 0.7129], ["O", 0.8455, 0.3228, 0.6683], ["O", 0.3318, 0.1989, 0.6307], ["Sn", 0.8439, 0.3344, 0.9373], ["Al", 0.0779, 0.0387, 0.6929], ["Al", 0.1613, 0.6477, 0.9471], ["Al", 0.9916, 0.04, 0.8072], ["Al", 0.2583, 0.1649, 0.8837], ["O", 0.0318, 0.0468, 0.7721], ["O", 0.1987, 0.4632, 0.8739], ["O", 0.2557, 0.9534, 0.911], ["Al", 0.6206, 0.0906, 0.7575], ["O", 0.2817, 0.8012, 0.6829], ["N", 0.5574, 0.0051, 0.6321], ["N", 0.306, 0.6472, 0.9637], ["O", 0.5971, 0.683, 0.9156], ["N", 0.9561, 0.005, 0.7213], ["Al", 0.5099, 0.8259, 0.6404], ["N", 0.7595, 0.0347, 0.7516], ["O", 0.2768, 0.2838, 0.8545], ["O", 0.0735, 0.3082, 0.7609], ["N", 0.7932, 0.1646, 0.9601], ["O", 0.4698, 0.0001, 0.96], ["N", 0.475, 0.4647, 0.9588], ["Al", 0.7402, 0.6785, 0.7648], ["Al", 0.0262, 0.9246, 0.7473], ["Al", 0.3665, 0.3456, 0.71], ["O", 0.3664, 0.5032, 0.7833], ["O", 0.3097, 0.1319, 0.962], ["O", 0.2245, 0.688, 0.7344], ["Al", 0.6592, 0.1471, 0.6582], ["O", 0.9819, 0.2955, 0.9122], ["O", 0.1727, 0.2944, 0.963], ["Sn", 0.6622, 0.5128, 0.9368], ["N", 0.6361, 0.4847, 0.894], ["Sn", 0.5839, 0.6117, 0.8729], ["N", 0.6699, 0.8177, 0.6284], ["O", 0.1771, 0.8133, 0.9611], ["Al", 0.9471, 0.1332, 0.8955], ["O", 0.1592, 0.8134, 0.6277], ["O", 0.5225, 0.8182, 0.7201], ["O", 0.2002, 0.5321, 0.6715], ["O", 0.9668, 0.4653, 0.8618], ["O", 0.1941, 0.8291, 0.7921], ["O", 0.0514, 0.1449, 0.6678], ["N", 0.1673, 0.9042, 0.7309], ["Sn", 0.4533, 0.2917, 0.8368], ["Sn", 0.7567, 0.4008, 0.8014], ["Sn", 0.9416, 0.8823, 0.8655], ["N", 0.6784, 0.5309, 0.6711], ["Al", 0.2982, 0.647, 0.8763], ["O", 0.649, 0.7453, 0.7865], ["Al", 0.0397, 0.3315, 0.7967], ["O", 0.9574, 0.5953, 0.8118], ["O", 0.8667, 0.6774, 0.6279], ["O", 0.7083, 0.7016, 0.7296], ["Al", 0.3448, 0.5316, 0.6465], ["Sn", 0.0748, 0.727, 0.7069], ["O", 0.0232, 0.6378, 0.6686], ["N", 0.7828, 0.9718, 0.9104], ["Sn", 0.4613, 0.6401, 0.9473], ["O", 0.7336, 0.8097, 0.8626], ["Al", 0.6442, 0.6714, 0.6541], ["Al", 0.2202, 0.2393, 0.6505], ["Sn", 0.138, 0.7774, 0.8903], ["Sn", 0.5182, 0.3303, 0.6549], ["Sn", 0.0198, 0.3496, 0.6499], ["Al", 0.2682, 0.4017, 0.7561], ["O", 0.5199, 0.5207, 0.8352], ["O", 0.7313, 0.0392, 0.6782], ["O", 0.3202, 0.2752, 0.9121], ["O", 0.214, 0.7155, 0.8541], ["Al", 0.6747, 0.9173, 0.7844], ["Sn", 0.8344, 0.4985, 0.651], ["Sn", 0.3129, 0.8734, 0.7591], ["Sn", 0.7918, 0.4621, 0.8762], ["O", 0.3182, 0.2781, 0.7462]]}, "definitions": "The barrier for holes is the channel's valence edge less the insulator's, and that for electrons is the insulator's conduction edge less the channel's. By our own rule, the glass's valence edge passes over one filled level for every 20 anions, which in oxides usually puts it 0.2 to 0.7 eV under the highest, and with nitrogen can put it further. Its conduction edge passes over up to as many empty levels that are spread over fewer than ten atoms.", "notes_on_the_results": {"known_limit": "Against 12 measured cases on GaN and SiC, ten of this method's conduction edges were within about 0.8 eV, as often high as low. MgO's was about 3 eV too low, and that of an oxide of Al and Ti 1.5 eV too high. So a change in the barrier for electrons between insulators was no better than predicting none. "}, "run_times": ["r²SCAN and HSE06 on the channel's crystal (4 atoms): 11 s on 16 vCPUs (Intel Xeon).", "melt, quench and vibrations of the glass with PET-MAD, 6 runs (124 atoms): 1,227 to 1,915 s each on 4 vCPUs (AMD EPYC, Intel Xeon).", "r²SCAN relaxation of the glass in the DFT code, 6 runs (124 atoms): 236 to 917 s each on 16 vCPUs (Intel Xeon).", "levels of the glass in the DFT code, once with HSE06 and twice with dielectric-dependent PBE0, 6 runs (124 atoms): 393 to 1,036 s each on 16 vCPUs (Intel Xeon).", "melt and quench of the insulator on the channel with PET-MAD, 10 runs (307 atoms): 857 to 1,522 s each on 16 vCPUs (AMD EPYC, Intel Xeon).", "r²SCAN relaxation of the stack in the DFT code, 10 runs (397 atoms): 455 to 1,430 s each on 16 vCPUs (Intel Xeon)."]}